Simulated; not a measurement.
{"formula": "CsCe(CO3)2", "space_group": "C2/c", "property": "refractive index and optical absorption", "method": {"name": "r²SCAN+U by independent particles, moved to HSE06's gap, without excitons, local fields, phonons or spin–orbit coupling", "program": "dft", "known_error": "We have no test on magnets, and in our tests on 54 other crystals with direct gaps over 1.2 eV, it missed the refractive index measured below the gap by 3% on average."}, "notes": ["Spin–orbit coupling, which is left out, splits a partly filled f shell, and may change the gap and this spectrum markedly.", "The onsets share the error of HSE06's gap. We have no test on such magnets, and in our tests on 44 magnetic insulators of 3d metals HSE06 missed the measured gap by 0.7 eV on average.", "The remaining notes are on the crystal's structure and ground state.", "In our tests on UO₂, CeO₂ and CeF₃, the gap in r²SCAN+U was about 1 to 3 eV too narrow (against the measured gaps in Chen and Kaltsoyannis, J. Phys. Chem. C 126, 11426, 2022; Lukens et al., Chemical Science, 2023; and Itoh et al., Journal of Luminescence, 2009).", "r²SCAN+U can choose the wrong magnetic order, or give one to a crystal that really has none."], "caution": "Some of these results are doubtful; see the notes after them.", "values": {"refractive_index_at_long_wavelengths": 1.63, "electronic_permittivity": 2.65, "refractive_index_at_589_nm": 1.64, "refractive_index_at_589_nm_by_polarisation": {"at 20° from c": 1.59, "along b": 1.65, "at 41° from a": 1.68}, "birefringence_at_long_wavelengths": 0.092, "birefringence_at_589_nm": 0.095, "abbe_number": 67, "onset_of_direct_absorption_at_1_per_μm_eV": 5.63, "onset_above_band_gap_eV": 1.19, "onset_of_direct_absorption_at_10_per_μm_eV": 7.58, "direct_absorption_at_589_nm_per_μm": 0, "efficiency_of_an_ideal_solar_cell_0.5_μm_thick_by_direct_absorption_percent": 0.0}, "structure": {"cell": {"a": 9.268, "b": 9.67, "c": 7.472, "beta": 111.61}, "sites": [["Cs", "4e", 0, 0.1066, 0.25], ["Ce", "4e", 0, 0.6043, 0.25], ["C", "8f", 0.2227, 0.3799, 0.2456], ["O", "8f", 0.0885, 0.3821, 0.1037], ["O", "8f", 0.1768, 0.2129, 0.7424], ["O", "8f", 0.2477, 0.4749, 0.3733]], "relaxed_in": "r²SCAN+U (U = 1 eV on Ce)", "starting_structure": "a calculated one from the Alexandria database"}, "ground_state": {"method": "r²SCAN+U", "program": "dft", "energy_above_hull_meV_per_atom": 0, "magnetic_order": "ferromagnetic", "kind_of_order_is_decided_in_this_method": false}, "notes_on_the_results": {"notes": ["Every transition is moved up by 2.36 eV, which makes the least direct gap 4.44 eV, as in HSE06. That is also its band gap.", "The transition across r²SCAN+U's least direct gap, at Γ, is forbidden or nearly so: its Kane energy 2|p|²/m is under 0.01 eV. No transition at that point up to 3.0 eV higher has a mean Kane energy of 1 eV.", "Direct absorption that is under 1 per μm, but can still matter in a thick piece, begins at the least direct gap of 4.44 eV.", "Some polarisation reaches 1 per μm at 5.10 eV, but from 6.15 to 6.46 eV none does, and only at 6.63 eV do they all. The first polarisation lies at 30° from c and the last at 25° from c, 5° apart. In between, the strongest absorption falls back to 0.06 per μm, at 5.32 eV.", "Up to 11 eV, the mean ε₂, smoothed by 0.1 eV, has peaks of 0.68 at 7.8 eV and 3.1 at 10.2 eV.", "The shift exceeds the gap that it corrects, so the strength of the absorption near the edge is uncertain. Where that absorption is strong, the index is uncertain too, even at long wavelengths. In a magnet one shift for all transitions is crude, and those within an ion's own shell, which colour many such crystals, are missing. r²SCAN+U misplaces the f levels of Ce, so the transitions from or to them are unreliable.", "A weaker band lies below the main absorption, and the onset at 1 per μm may be either's.", "The remaining notes are on the crystal's structure and ground state.", "The magnetic order is undecided, since the lowest states are too close to rank with confidence."]}, "run_times": {"this_property": ["HSE06 single point with band energies (20 atoms, 3×3×3 k-mesh, bands at 5 k-points, spin-polarised): 11 min on 16 vCPUs (Intel Xeon).", "r²SCAN+U single point with independent-particle optics, 2 runs (20 atoms, 144 k-points, spin-polarised): 87 s (1 k-point for the optics, 54 empty bands) and 8.6 min (89 empty bands, k·p interpolation between the k-points) on 16 vCPUs.", "Together these used 5.7 vCPU-hours."]}}